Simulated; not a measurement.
{"formula": "In3Sb", "space_group": "P6_3/mmc", "property": "plasma frequency and Fermi velocity", "method": {"name": "r²SCAN+rVV10", "program": "The DFT code and BoltzTraP2 26.3.1", "known_error": "In our tests on 28 metals, its plasma frequencies missed the measured ones by 13% in the median and were mostly too high, most of all in the magnets Fe and FeSn, at 1.7 and 2.6 times the measured."}, "notes": ["BoltzTraP2 interpolated the bands from 1330 irreducible k-points. The sums over the Fermi surface are at 300 K, without spin–orbit coupling. The plasma frequency is Drude's, unscreened. All electrons are taken to have one mean free path λ, which isn't calculated. Correlations that make electrons heavier are left out."], "structure": {"cell": {"a": 6.954, "c": 5.137}, "sites": [["In", "6h", 0.8343, 0.6686, 0.25], ["Sb", "2c", "1/3", "2/3", 0.25]], "relaxed_in": "r²SCAN+rVV10", "starting_structure": "a calculated one from the Alexandria database"}, "values": {"plasma_frequency_eV": 5.19, "rms_fermi_velocity_1e5_m_per_s": 9.61, "resistivity_times_mean_free_path_1e-16_ohm_m2": 18.8, "lowest_plasma_frequency_eV": 4.46, "highest_plasma_frequency_eV": 6.41, "resistivity_times_mean_free_path_along_best_axis_1e-16_ohm_m2": 13.6, "resistivity_times_mean_free_path_along_worst_axis_1e-16_ohm_m2": 23.2}, "ground_state": {"method": "r²SCAN+rVV10", "program": "dft", "energy_above_hull_meV_per_atom": 137, "magnetic_order": "none"}, "notes_on_the_results": {"notes": ["The plasma frequency is 4.46 eV in the ab plane and 6.41 along c, with a root mean square of 5.19. On their own k-mesh, these sums have 0.30 states per eV and atom at the Fermi level.", "The resistivity times λ is 23.2 × 10⁻¹⁶ Ω m² in the ab plane and 13.6 along c, with a harmonic mean of 18.8."]}, "run_times": {"this_property": ["r²SCAN+rVV10 single point with band energies (8 atoms, 288 k-points, bands at 40 k-points): 14 s on 4 vCPUs (Intel Xeon).", "r²SCAN+rVV10 single point with band energies, 8 runs (8 atoms, 288 k-points): from 9 s (bands at 210 k-points) to 41 s (bands at 1,330 k-points) on 16 vCPUs (Intel Xeon), summing to 2.6 min.", "BoltzTraP2, band interpolation and Boltzmann transport, 5 runs (8 atoms): from 7 s (6 bands, 40 irreducible k-points) to 24 s (6 bands, 1,330 irreducible k-points) on 4 vCPUs, summing to 75 s.", "Together these used 48 vCPU-minutes."]}}